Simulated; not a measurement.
{"formula": "FrTl(SeO4)2", "space_group": "R-3", "property": "electric field gradients and quadrupole couplings", "method": {"name": "r²SCAN", "program": "dft", "known_error": "In our tests on 74 crystals, 83 quadrupole couplings of various elements lay typically 10% from the measured ones, and within 25% four times in five, though small ones can be far off."}, "notes": ["The gradients are for atoms at rest. Vzz is the tensor's principal value of largest size. A coupling is the size of eQVzz/h, for the isotope's tabulated quadrupole moment Q (Stone, IAEA, INDC(NDS)-0833, 2021). A site's number counts its element's sites in the structure's order.", "Spin–orbit coupling is left out, which can move the gradients at and beside Tl. In our tests it moved some heavy elements' by next to nothing, and Bi's in Bi₂Se₃ by over half.", "We haven't compared a gradient at Fr and Tl with measurement, so the known error doesn't cover it.", "The remaining notes are on the crystal's structure and ground state.", "Nearly all the compounds of Fr from which the hull is built are copies of like elements' compounds, so a missing competing phase is likelier than usual.", "The gap in r²SCAN is typically 20 to 30% too narrow, by our tests."], "values": {"sites": {"Fr": {"Vzz_1e21_V_per_m2": 14.9, "asymmetry": 0.0}, "Tl": {"Vzz_1e21_V_per_m2": -3.52, "asymmetry": 0.0}, "Se": {"Vzz_1e21_V_per_m2": -5.53, "asymmetry": 0.0}, "O1": {"Vzz_1e21_V_per_m2": 17.8, "asymmetry": 0.0, "Vzz_axis": "along c (towards a neighbouring Se)", "isotope": "17O", "quadrupole_coupling_size_MHz": 11.0, "highest_NQR_line_MHz": 3.31}, "O2": {"Vzz_1e21_V_per_m2": 17.4, "asymmetry": 0.39, "Vzz_axis": "towards a neighbouring Se", "isotope": "17O", "quadrupole_coupling_size_MHz": 10.7, "highest_NQR_line_MHz": 3.13}}}, "structure": {"cell": {"a": 5.197, "c": 28.053}, "sites": [["Fr", "3a", 0, 0, 0], ["Tl", "3b", 0, 0, 0.5], ["Se", "6c", 0, 0, 0.2338], ["O", "6c", 0, 0, 0.2916], ["O", "18f", -0.0033, 0.3003, 0.7856]], "relaxed_in": "r²SCAN", "starting_structure": "a guess, made by putting other elements into another crystal's structure, with its cell estimated from like compounds, by learned potentials and a fit to DFT's volumes"}, "ground_state": {"method": "r²SCAN", "program": "dft", "energy_above_hull_meV_per_atom": 0, "magnetic_order": "none"}, "notes_on_the_results": {"notes": ["By Löwdin's projections, O1's p orbital along the axis of Vzz holds 1.36 electrons, and the two across it 1.81 each on average; O2's p orbital along the axis of Vzz holds 1.36 electrons, and the two across it 1.79 each on average. These counts move charge from anions to cations, so they compare only between sites with like neighbours, and to about 0.03 electron. In our tests such counts followed large changes of a gradient, but not always those of about 10%."]}, "run_times": {"this_property": ["r²SCAN single point with electric field gradients (12 atoms, 196 k-points): 25 s on 4 vCPUs (Intel Xeon).", "r²SCAN single point (12 atoms, 196 k-points): 35 s on 4 vCPUs (Intel Xeon).", "Together these used 4.0 vCPU-minutes."]}}